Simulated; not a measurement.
{"property": "cleavage", "host": "HfSi2", "host_structure": "C49", "plane": "(1 0 0)", "series": ["The cleavage of C49 HfSi2", "The cleavage of C49 crystals on (1 0 0)"], "definition": "The work of separation is the energy to part the crystal at a cut, per unit area, and so is the sum of the two new faces' energies. The rigid one moves the two sides apart with no atom relaxed, and the traction is its slope with the opening. The cut is the one with the lowest relaxed work that was found in the plane's own cell, and the lowest work also counts any wider cell that was searched. Griffith's toughness is the stress intensity at which a sharp mode-I crack on this plane releases the lowest work, by anisotropic elasticity in plane strain. It is given as a range over the directions of the crack's front. It leaves out lattice trapping and plastic flow, so a ductile metal's real toughness is far higher. The z axis is the plane's normal, so a slab's upper face is (1 0 0).", "method": "r²SCAN in VASP 6.6.1 (a patched build), on 54 atoms that are 16.5 Å thick, in a cell of 3.64 × 14.60 Å, with about 12.5 Å of vacuum once they're apart. The learned potential PET-MAD ranked 20 cuts of the plane's own cell, and searched the lowest for other forms, in 182 relaxations from shakes and bursts of heat. No wider cell was searched. r²SCAN then relaxed the starts that are listed, and every value and structure here is DFT's. No atom was added or removed, and a reconstruction of a longer period would be missed. Proposed forms in which a layer peels off were left out, since in a metastable crystal they begin another phase. So were clean faces on which the search's heat or hard shakes had put an atom on another element's site, or sunk one metal below another, which takes diffusion. The slab's middle, with 12 of its atoms, was held as in the crystal. The rest was relaxed on 10 k-points, and the energy is on 32 k-points, with Methfessel–Paxton smearing of 0.2 eV and, where its faces differ, a dipole correction. A relaxation had that only if the slab has a gap and its two vacuum levels differ by over 1 eV. The closed cell has the same points in the plane, and its cut was opened by lengthening its third vector, with fewer points along that as it opens, which can move the curve's tail by up to 3% of the work. All values are from plane waves to 600 eV and the PAW datasets Hf_sv_GW and Si. Stresses were corrected for the basis's Pulay stress. Moments, parallel on each face, were tried on any d elements among the atoms that lose bonds. A magnetic state is given if it's over 4 meV lower, so where moments are just setting in, a traction can be too high by a few per cent of the peak. PBEsol, RPBE and r²SCAN+rVV10 repeated the key energies, and the traction at r²SCAN's peak, as single points on its structures, strained to their own lattices, but for r²SCAN+rVV10, which is on r²SCAN's. The other functionals had the starting moments of r²SCAN's magnetic states, and tried no others. Bader's charges are from critic2. Neighbours are listed out to 3.15 Å, or to 1.22 times the nearest one's distance if that is more, and gaps are those on the k-mesh. There is no spin–orbit coupling, zero-point motion or temperature.", "known_errors": "The main method missed its check against published measurements, most of them taken from abstracts or at second hand: Griffith's toughness was off by 64% (1.3 MPa√m) at the median of 12 measured planes of metallic crystals, and too low in 9, as plastic flow adds to the real one, and the order was right in 60% of the pairs whose measurements differ by over 30%. The plane of lowest toughness was one that is seen to cleave most readily in 36 of 47 crystals. In a sample of planes, a finer k-mesh or a thicker slab moved the work by under 1%, but by 3% where a face reconstructs deeply. Single points in a second code, our DFT code, on the same structures gave most works within 2%, and all within about 4%. With dispersion a slab still attracts its images: twice the vacuum raised such functionals' works by up to 0.013 J/m², which is 3% of a layered crystal's. A harder search of the wider cells was then added wherever a wider form competes, except in metallic elements, but such a plane may have a still lower one. The traction is that of the cut of the lowest rigid work, and on the learned potential another cut's peak is over 10% lower in 4% of planes.", "doubts": ["Some of these results are doubtful; see the notes after them."], "rigid_work_of_separation_J_per_m2": {"r2SCAN": 4.42, "PBEsol": 4.65, "RPBE": 3.78, "r2SCAN+rVV10": 4.9}, "relaxed_work_of_separation_J_per_m2": {"r2SCAN": 3.85, "PBEsol": 4.24, "RPBE": 3.28, "r2SCAN+rVV10": 4.34}, "agreement_on_the_lowest_work": "The methods span 1.06 J/m², or 27% of their mean size.", "peak_traction_GPa": {"r2SCAN": 26.9, "PBEsol": 27.9, "RPBE": 23.8, "r2SCAN+rVV10": 27.8}, "agreement_on_the_traction": "The methods span 4.1 GPa, or 15% of their mean size.", "opening_at_the_peak_r2SCAN_ang": 0.6, "Griffith_toughness_r2SCAN_MPa_sqrt_m": [0.97, 1.01], "stiffness_along_the_normal_r2SCAN_GPa": 261, "cut": {"bonds_broken_in_the_cell": "4 Si–Si of 2.58 Å, 8 Hf–Si of 2.69 Å, 4 Hf–Si of 2.79 Å, 4 Hf–Si of 2.95 Å", "outermost_atoms": "1 Hf + 1 Si on the upper face and 1 Hf + 3 Si on the lower", "shape": "it shares one atomic plane's atoms between the sides", "bonds_broken_per_nm2": 37.6, "rigid_work_per_broken_bond_r2SCAN_eV": 0.73}, "perfect_crystal_r2SCAN": {"space_group": "Cmcm (63)", "conventional_cell_to_which_the_indices_refer": {"a_ang": 3.656, "b_ang": 14.596, "c_ang": 3.642}, "atoms": [{"element": "Hf", "neighbours_ang": "4 Si at 2.693, 4 Si at 2.785, 2 Si at 2.952", "bader_charge_e": 1.41}, {"element": "Si", "neighbours_ang": "4 Si at 2.580, 4 Hf at 2.785", "bader_charge_e": -0.55}, {"element": "Si", "neighbours_ang": "2 Si at 2.390, 4 Hf at 2.693, 2 Hf at 2.952", "bader_charge_e": -0.86}]}, "rigid_opening_r2SCAN": {"columns": ["opening_ang", "energy_J_per_m2", "traction_GPa", "largest_moment_muB"], "rows": ["0 | 0.0 | 0.04 | –", "0.15 | 0.119 | 13.8 | –", "0.3 | 0.394 | 22.0 | –", "0.45 | 0.759 | 26.0 | –", "0.6 | 1.159 | 26.9 | –", "0.8 | 1.683 | 25.3 | –", "1.05 | 2.271 | 21.7 | –", "1.4 | 2.93 | 16.1 | –", "1.9 | 3.558 | 9.12 | 0.13", "2.6 | 3.968 | 3.77 | 0.25", "3.6 | 4.222 | 1.69 | 0.24", "apart | 4.422 | – | 0.31"]}, "starts_on_the_coarser_mesh_r2SCAN": [{"start": "the rigid cut", "cut": {"bonds_broken_in_the_cell": "4 Si–Si of 2.58 Å, 8 Hf–Si of 2.69 Å, 4 Hf–Si of 2.79 Å, 4 Hf–Si of 2.95 Å", "outermost_atoms": "2 Si on the upper face and 2 Hf + 2 Si on the lower", "shape": "it shares one atomic plane's atoms between the sides"}, "work_J_per_m2": 4.04}, {"start": "the rigid cut", "cut": {"bonds_broken_in_the_cell": "4 Si–Si of 2.58 Å, 8 Hf–Si of 2.69 Å, 4 Hf–Si of 2.79 Å, 4 Hf–Si of 2.95 Å", "outermost_atoms": "2 Hf + 4 Si on both faces", "gap_between_its_atomic_planes_ang": 1.83}, "work_J_per_m2": 3.96}, {"start": "the rigid cut", "work_J_per_m2": 4.0}, {"start": "the potential's lowest", "cut": {"bonds_broken_in_the_cell": "4 Si–Si of 2.58 Å, 8 Hf–Si of 2.69 Å, 4 Hf–Si of 2.79 Å, 4 Hf–Si of 2.95 Å", "outermost_atoms": "2 Si on the upper face and 2 Hf + 2 Si on the lower", "shape": "it shares one atomic plane's atoms between the sides"}, "work_J_per_m2": 3.97}, {"start": "the potential's lowest", "work_J_per_m2": 3.86}, {"start": "a trial of moments", "work_J_per_m2": 3.85, "ended": "as the one given"}, {"start": "a shake of the best", "work_J_per_m2": 3.85}], "relaxed_slab_r2SCAN": {"work_function_eV": {"upper_face": 4.6, "lower_face": 4.21}, "moment_muB_per_cell": 0.99, "outermost_atoms_of_the_upper_face": [{"element": "Si", "depth_ang": 0.0, "moved_outwards_ang": 0.01, "moved_sideways_ang": 0.11, "neighbours_ang": "2 Si at 2.486, 1 Hf at 2.664, 1 Hf at 2.683", "bader_charge_e": -0.5, "moment_muB": 0.0}, {"element": "Si", "depth_ang": 0.68, "moved_outwards_ang": 1.16, "moved_sideways_ang": 2.3, "neighbours_ang": "2 Si at 2.387, 1 Si at 2.430, 1 Hf at 2.987, 1 Hf at 3.008", "bader_charge_e": -0.1, "moment_muB": 0.0}, {"element": "Hf", "depth_ang": 1.27, "moved_outwards_ang": -1.26, "moved_sideways_ang": 1.82, "neighbours_ang": "1 Si at 2.664, 2 Si at 2.703, 2 Si at 2.838, 1 Si at 3.008, 2 Hf at 3.078, 1 Si at 3.235", "bader_charge_e": 1.31, "moment_muB": 0.04}, {"element": "Si", "depth_ang": 1.68, "moved_outwards_ang": 0.16, "moved_sideways_ang": 0.09, "neighbours_ang": "2 Si at 2.486, 2 Si at 2.687, 2 Hf at 2.793, 2 Hf at 2.838, 1 Hf at 2.927", "bader_charge_e": -0.78, "moment_muB": 0.0}, {"element": "Si", "depth_ang": 1.79, "moved_outwards_ang": 0.05, "moved_sideways_ang": 0.04, "neighbours_ang": "1 Si at 2.430, 2 Si at 2.539, 2 Hf at 2.757, 1 Hf at 2.888", "bader_charge_e": -0.5, "moment_muB": 0.0}], "outermost_atoms_of_the_lower_face": [{"element": "Si", "depth_ang": 0.0, "moved_outwards_ang": 0.9, "moved_sideways_ang": 2.29, "neighbours_ang": "2 Si at 2.326, 1 Si at 2.362, 1 Hf at 2.808", "bader_charge_e": -0.12, "moment_muB": 0.0}, {"element": "Si", "depth_ang": 0.89, "moved_outwards_ang": 0.01, "moved_sideways_ang": 0.39, "neighbours_ang": "2 Si at 2.326, 1 Hf at 2.678, 2 Hf at 2.884", "bader_charge_e": -0.61, "moment_muB": 0.0}, {"element": "Si", "depth_ang": 0.95, "moved_outwards_ang": -0.05, "moved_sideways_ang": 0.04, "neighbours_ang": "1 Si at 2.362, 2 Si at 2.530, 2 Hf at 2.727, 1 Hf at 2.848", "bader_charge_e": -0.65, "moment_muB": 0.0}, {"element": "Hf", "depth_ang": 1.16, "moved_outwards_ang": -0.26, "moved_sideways_ang": 0.05, "neighbours_ang": "3 Si at 2.606, 2 Si at 2.727, 1 Si at 2.807", "bader_charge_e": 1.34, "moment_muB": 0.01}, {"element": "Si", "depth_ang": 2.49, "moved_outwards_ang": 0.23, "moved_sideways_ang": 0.1, "neighbours_ang": "2 Si at 2.362, 3 Hf at 2.813", "bader_charge_e": -0.44, "moment_muB": 0.0}], "structure": {"cell_ang": [[3.642, 0.0, 0.0], [0.0, 14.596, 0.0], [0.0, 0.0, 29.0]], "atoms_ang": ["Hf -0.910 -5.704 6.510", "Hf -2.731 13.068 8.161", "Si -0.910 10.995 8.054", "Si -2.731 -3.685 6.300", "Si -0.910 -0.379 6.242", "Si -2.731 -1.521 5.352", "Hf -0.910 1.534 8.117", "Hf -2.731 20.347 9.886", "Si -0.910 18.244 9.847", "Si -2.731 3.590 8.170", "Si -0.910 6.423 7.846", "Si -2.731 7.908 8.091", "Hf -0.910 8.838 9.905", "Hf -2.731 27.674 11.749", "Si -0.910 25.545 11.709", "Si -2.731 10.956 9.935", "Si -0.910 13.865 9.941", "Si -2.731 15.402 9.891", "Hf -0.910 16.134 11.744", "Hf -2.731 34.946 13.562", "Si -0.910 32.839 13.562", "Si -2.731 18.248 11.748", "Si -0.910 21.112 11.711", "Si -2.731 22.656 11.723", "Hf -0.910 23.439 13.562", "Hf -2.731 42.245 15.390", "Si -0.910 40.137 15.390", "Si -2.731 25.547 13.562", "Si -0.910 28.419 13.562", "Si -2.731 29.967 13.562", "Hf -0.910 30.737 15.390", "Hf -2.731 49.537 17.225", "Si -0.910 47.416 17.228", "Si -2.731 32.845 15.390", "Si -0.910 35.717 15.390", "Si -2.731 37.265 15.390", "Hf -0.910 38.016 17.216", "Hf -2.731 56.894 18.965", "Si -0.910 54.778 19.061", "Si -2.731 40.153 17.258", "Si -0.910 43.022 17.209", "Si -2.731 44.571 17.204", "Hf -0.910 45.278 19.049", "Hf -2.731 64.138 20.774", "Si -0.910 62.073 20.921", "Si -2.731 47.408 19.153", "Si -0.910 50.319 19.068", "Si -2.731 51.850 19.076", "Hf -0.910 52.718 20.825", "Hf -4.552 71.560 21.446", "Si -0.910 69.218 22.716", "Si -2.731 54.825 21.036", "Si -0.910 59.913 22.035", "Si -2.731 58.881 20.887"]}}, "notes_on_the_results": {"doubts": ["From either of two starts, a single point for PBEsol's value kept under half the moments of the state that it repeats, so it may be another magnetic state's.", "From either of two starts, a single point for RPBE's value kept under half the moments of the state that it repeats, so it may be another magnetic state's.", "r²SCAN gave the host's atoms at the faces moments of up to 0.31 μB, though the crystal isn't a magnet. It tends to overstate metals' magnetism."]}, "run_times": ["r²SCAN relaxation of the crystal, in VASP (6 atoms): 1,056 s on 32 vCPUs (AMD EPYC).", "a search of cuts and their faces on the learned potential PET-MAD (54 atoms): 641 s on 16 vCPUs (Intel Xeon).", "r²SCAN relaxation of a slab, in VASP, 6 runs (54 atoms): 2,189 to 5,534 s each on 32 vCPUs (AMD EPYC, Intel Xeon).", "r²SCAN relaxation of a slab, from a shake, in VASP (54 atoms): 5,973 s on 32 vCPUs (AMD EPYC).", "r²SCAN single point of a slab, in VASP, 5 runs (54 atoms): 894 to 10,812 s each on 32 vCPUs (AMD EPYC).", "r²SCAN single point of the closed cell, in VASP (54 atoms): 918 s on 32 vCPUs (AMD EPYC).", "r²SCAN single point of a partly opened cut, in VASP, 10 runs (54 atoms): 1,038 to 7,650 s each on 32 vCPUs (AMD EPYC, Intel Xeon).", "PBEsol relaxation of the crystal, in VASP (6 atoms): 187 s on 32 vCPUs (Intel Xeon).", "PBEsol single point of the closed cell, in VASP (54 atoms): 459 s on 32 vCPUs (AMD EPYC).", "PBEsol single point of a slab, in VASP, 4 runs (54 atoms): 4,439 to 7,408 s each on 32 vCPUs (AMD EPYC, Intel Xeon).", "PBEsol single point of a partly opened cut, in VASP (54 atoms): 1,169 s on 32 vCPUs (AMD EPYC).", "RPBE relaxation of the crystal, in VASP (6 atoms): 178 s on 32 vCPUs (AMD EPYC).", "RPBE single point of the closed cell, in VASP (54 atoms): 621 s on 32 vCPUs (AMD EPYC).", "RPBE single point of a slab, in VASP, 4 runs (54 atoms): 5,427 to 8,168 s each on 32 vCPUs (Intel Xeon).", "RPBE single point of a partly opened cut, in VASP (54 atoms): 1,514 s on 32 vCPUs (AMD EPYC).", "r²SCAN+rVV10 single point of the closed cell, in VASP (54 atoms): 1,463 s on 32 vCPUs (AMD EPYC).", "r²SCAN+rVV10 single point of a slab, in VASP, 4 runs (54 atoms): 7,180 to 33,464 s each on 32 vCPUs (AMD EPYC).", "r²SCAN+rVV10 single point of a partly opened cut, in VASP (54 atoms): 1,993 s on 32 vCPUs (Intel Xeon).", "r²SCAN phonons and stiffness of the unstrained crystal, in VASP (36 atoms): 3,408 s on 32 vCPUs (Intel Xeon)."]}